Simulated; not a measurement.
{"formula": "Bi2TeO6", "space_group": "P2_1/c", "property": "band gap", "method": {"name": "HSE06, without phonons or spin–orbit coupling, but for the values that name the coupling", "program": "dft", "known_error": "In our tests on 56 compounds of Tl, Pb or Bi, HSE06 without spin–orbit coupling missed the measured gap by 0.5 eV on average, and was usually too wide."}, "notes": ["HSE06's band edges were sought on its k-mesh, at points where the ground state's bands lie at or near their edges, and where its own levels pointed to a narrower gap. So a place that symmetry doesn't fix is usually taken from those bands, and is only rough.", "The change that spin–orbit coupling makes to the gap is from HSE06 made self-consistent with it.", "In our tests on 16 gaps under 4 eV, HSE06 with the coupling was 0.2 eV narrower than measured on average, and it can be 1 eV narrower in an ionic crystal.", "Coordinates of k are in the reciprocal axes of the conventional cell."], "caution": "The crystal's structure or ground state is in some doubt; see the notes after the results.", "structure": {"cell": {"a": 5.453, "b": 6.813, "c": 9.426, "beta": 123.5}, "sites": [["Bi", "4e", 0.29, 0.1055, 0.7693], ["Te", "2a", 0, 0, 0], ["O", "4e", 0.1355, 0.0912, 0.2248], ["O", "4e", 0.2648, 0.7799, 0.0977], ["O", "4e", 0.3116, 0.1455, 0.0067]], "relaxed_in": "r²SCAN", "starting_structure": "a calculated one from the Open Quantum Materials Database"}, "values": {"band_gap_eV": 4.92, "gap_type": "indirect", "valence_top_at": "near k = (0.08, 0.01, 0.33)", "conduction_bottom_at": "near k = (0.18, 0.38, −0.2)", "least_direct_gap_eV": 5.03, "least_direct_gap_at": "near k = (0.18, 0.38, −0.2)", "band_gap_with_spin_orbit_eV": 4.47, "least_direct_gap_with_spin_orbit_eV": 4.59}, "ground_state": {"method": "r²SCAN", "program": "dft", "energy_above_hull_meV_per_atom": 27, "band_gap_eV": 4.07, "band_gap_with_spin_orbit_eV": 3.67, "magnetic_order": "none"}, "notes_on_the_results": {"notes": ["The remaining notes are on the crystal's structure and ground state.", "The crystal's relaxation moved far from the starting structure.", "The crystal lies 27 meV per atom above another structure of this formula, one from our own calculations in space group P2_1/c too but with its atoms arranged differently.", "Another structure of this formula, one from the Materials Project in space group Cmce, lies 19 meV per atom below the crystal."]}, "run_times": {"this_property": ["HSE06 single point with band energies, 2 runs (18 atoms): 43 s (12 k-points, bands at 4 k-points) and 78 s (24 k-points, bands at 3 k-points) on 16 vCPUs (AMD EPYC).", "HSE06+SOC single point with band energies (18 atoms, 12 k-points, bands at 4 k-points): 5.0 min on 16 vCPUs (AMD EPYC).", "Together these used 1.9 vCPU-hours."]}}